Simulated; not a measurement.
{"formula": "Sn2As2Te5", "space_group": "P-3m1", "property": "lattice thermal conductivity", "of": {"temperature_K": 300}, "method": {"name": "harmonic phonons by finite displacements in r²SCAN+rVV10", "program": "Our DFT code for the forces and phonopy 4.13 for the interpolation, with our own scripts for the force constants and sums", "known_error": "In our tests of r²SCAN, 11 of 136 crystals with a measured structure had an imaginary mode, and in 7 crystals whose lowest mode was at 20i to 73i cm⁻¹, VASP's lay within 9 cm⁻¹ of it."}, "notes": ["The values leave out spin–orbit coupling.", "The remaining notes are on the crystal's structure and ground state.", "With spin–orbit coupling a gap in r²SCAN+rVV10 is usually too narrow, so it needn't be nearer the real one than the gap without."], "caution": "Some of these results are doubtful; see the notes after them.", "structure": {"cell": {"a": 4.239, "c": 17.031}, "sites": [["Sn", "2d", "1/3", "2/3", 0.1148], ["As", "2c", 0, 0, 0.3325], ["Te", "1a", 0, 0, 0], ["Te", "2d", "1/3", "2/3", 0.419], ["Te", "2d", "1/3", "2/3", 0.7739]], "relaxed_in": "r²SCAN+rVV10", "starting_structure": "a calculated one, made by putting other elements into a structure from the Materials Project or the Crystallography Open Database and relaxing it with the learned potential PET-OMat"}, "values": {"conductivity_W_per_m_K": null}, "ground_state": {"method": "r²SCAN+rVV10", "program": "our DFT code", "energy_above_hull_meV_per_atom": 34, "magnetic_order": "none"}, "notes_on_the_results": {"notes": ["No conductivity was calculated, since the Boltzmann equation needs every phonon to be real.", "With so small a gap the electrons are smeared by 0.15 eV, as a metal's are, which can put some of them across it.", "There are imaginary modes at 3 of the 4 wavevectors that were calculated. The lowest calculated mode is 55i cm⁻¹ at Γ. It has 62% of its kinetic energy on As and 31% on Te, and moves the atoms mostly perpendicular to c. As moves furthest. So the crystal would distort at 0 K, unless zero-point motion prevents it. Heat can make such a structure stable, which harmonic phonons can't show.", "The remaining notes are on the crystal's structure and ground state.", "In r²SCAN+rVV10, a gap as narrow as this crystal's is often half the real one, or less."]}, "run_times": {"this_property": ["Our DFT code, r²SCAN+rVV10 single point (9 atoms, 288 k-points): 21 s on 4 vCPUs (Intel Xeon).", "Our DFT code, r²SCAN+rVV10 single point, 36 runs: from 22 s (9 atoms, 288 k-points) to 1.9 min (18 atoms, 144 k-points) on 16 vCPUs, summing to 35 min.", "phonopy, phonon spectrum and thermal properties from given force constants (9 atoms): 3 s on 4 vCPUs (AMD EPYC).", "phonopy, phonon density of states from given force constants (9 atoms): 2 s on 4 vCPUs (AMD EPYC).", "Together these used 9.4 vCPU-hours."]}}